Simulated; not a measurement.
{"formula": "TiSb(PO4)3", "space_group": "R3c", "property": "Bader charges", "method": {"name": "r²SCAN, with Bader's analysis of the density", "program": "our DFT code", "known_error": "In our tests on over 100 crystals, our DFT code's and VASP's mean charges of an element differed by 0.01 e in the median, and by about 0.3 e at most, in perchlorates, where our DFT code's match a calculation with all the electrons."}, "notes": ["A Bader charge is not an oxidation state: in a salt it's usually smaller, and in an alloy it also counts how the atoms share the space.", "Our own script averages the atoms' charges, and gives any maximum of the density on a bond between two like atoms of a non-metal or metalloid to those atoms.", "The values leave out spin–orbit coupling.", "The remaining notes are on the crystal's structure and ground state.", "In a wide-gap oxide of Ti, V, Nb, Ta, Mo or W, the gap in r²SCAN is typically 0 to 15% below the measured edge of absorption, by our tests."], "structure": {"cell": {"a": 8.542, "c": 21.921}, "sites": [["Ti", "6a", 0, 0, 0.0019], ["Sb", "6a", 0, 0, 0.2169], ["P", "18b", 0.0498, 0.3804, 0.277], ["O", "18b", 0.0246, 0.1951, 0.555], ["O", "18b", 0.0323, 0.1926, 0.2715], ["O", "18b", 0.1679, 0.4568, 0.3351], ["O", "18b", 0.1623, 0.4682, 0.6204]], "relaxed_in": "r²SCAN", "starting_structure": "a calculated one from the Materials Project"}, "values": {"mean_charges_e": {"Ti": 2.5, "Sb": 3.34, "P": 3.93, "O": -1.47}, "mean_basin_volumes_Å3": {"Ti": 6.7, "Sb": 8.3, "P": 2.8, "O": 16.1}}, "ground_state": {"method": "r²SCAN", "program": "our DFT code", "energy_above_hull_meV_per_atom": 0, "magnetic_order": "none"}, "notes_on_the_results": {"notes": ["The basins leave out 6% of the cell, where the density is under 0.001 electrons per bohr³."]}, "run_times": {"this_property": ["Our DFT code, r²SCAN single point with Bader charges (34 atoms, 108 k-points): 28 s on 16 vCPUs (AMD EPYC)."]}}